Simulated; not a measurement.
{"formula": "C5H8N2", "space_group": "P2_1/c", "property": "relaxed structure and formation energy", "method": {"name": "r²SCAN+rVV10", "program": "dft", "known_error": "On molecular and organic crystals with hydrogen in our tests, none with a Hubbard U, it put 14 formation energies 0.1 eV per atom below their measured enthalpies, and made volumes 5% too small, on average. Its competing phases and elements may have used any of our builds. Put on one zero, their energies agreed within 0.13 meV per atom in nine of ten, but about one magnetic run in fifty ended in another state."}, "notes": ["The hull is built from a list of measured and predicted phases of these elements, in the same method. Most of those were relaxed by a learned potential and then loosely by DFT, which in a few left the potential's cell as it was.", "The formation energy leaves out zero-point energy, which matters with so much hydrogen.", "The cohesive energy is relative to free atoms, and not to free molecules.", "An organic compound can lie far above the hull and still keep, since its bonds change only over high barriers.", "The groups are judged by their atoms' distances, and leave out bonds to metals.", "A label such as C1 counts that element's sites, in the structure's order.", "The formation energy is relative to graphite, H₂ molecules and N₂ molecules.", "In a crystal of molecules, the gap in r²SCAN+rVV10 was typically 35 to 45% narrower than by G₀W₀ in our tests."], "values": {"formation_energy_eV_per_atom": -0.092, "energy_above_hull_meV_per_atom": 145, "cohesive_energy_eV_per_atom": 4.55, "band_gap_eV": 4.81, "gap_is_direct": false, "least_direct_gap_eV": 4.88, "density_g_per_cm3": 1.24, "volume_Å3_per_atom": 8.55, "magnetic_order": "none", "covalent_groups_of_non_metals_per_formula_unit": {"C5H8N2": 1}, "dimensions_of_bonding": 0, "is_polar": false, "nearest_neighbours_Å": {"C–H": 1.08, "C–N": 1.33}, "neighbours": {"C1 and C2": "1 H at 1.08 Å, 1 C at 1.37 Å and 1 N at 1.38 Å (C–C–N 105 to 110°)", "C3": "2 N at 1.33 and 1.36 Å and 1 C at 1.48 Å", "C4": "3 H at 1.09 Å and 1 N at 1.45 Å", "C5": "3 H at 1.09 Å and 1 C at 1.48 Å", "H1, H2, H3, H4, H5, H6, H7 and H8": "1 C at 1.08 to 1.09 Å", "N1": "2 C at 1.33 and 1.38 Å (106° apart)", "N2": "3 C (1 at 1.36, 1 at 1.38 and 1 at 1.45 Å)"}, "lowest_mixture_of_other_formulas": [{"formula": "NH3", "space_group": "P2_13", "share_of_atoms": 0.533, "formation_energy_eV_per_atom": -0.365, "structure_is_from": "the Materials Project"}, {"formula": "C", "share_of_atoms": 0.3}, {"formula": "CH4", "space_group": "I-43m", "share_of_atoms": 0.167, "formation_energy_eV_per_atom": -0.258, "structure_is_from": "the Materials Project"}], "energy_above_that_mixture_meV_per_atom": 145}, "measured": ["Measured at 200 K: a = 8.249 Å, b = 7.250 Å, c = 11.392 Å and β = 126.41° (Hosten and Betz, Zeitschrift für Kristallographie - New Crystal Structures, 2020; COD 8104917). The relaxed volume is 6.4% smaller. In the measured cell, the relaxed fractional coordinates put every atom but H within 0.18 Å of its measured place, and every H within 0.36 Å. A measured place of H is often rough, above all where it was found with X-rays, which hardly see H and put it too near the atom that it is bonded to.", "Measured: volume 9.14 Å³/atom (200 K, diffraction)."], "structure": {"cell": {"a": 8.054, "b": 7.15, "c": 11.16, "beta": 127.04}, "sites": [["C", "4e", 0.1232, 0.1676, 0.1893], ["C", "4e", 0.1637, 0.2224, 0.0915], ["C", "4e", 0.2479, 0.0535, 0.7554], ["C", "4e", 0.3081, 0.519, 0.0642], ["C", "4e", 0.3245, 0.6295, 0.3327], ["H", "4e", 0.0586, 0.0372, 0.1928], ["H", "4e", 0.1453, 0.158, -0.0034], ["H", "4e", 0.2032, 0.6384, 0.0107], ["H", "4e", 0.223, 0.7441, 0.2603], ["H", "4e", 0.3018, 0.0633, 0.4796], ["H", "4e", 0.3289, 0.6275, 0.4321], ["H", "4e", 0.4811, 0.6589, 0.3679], ["H", "4e", 0.4668, 0.5688, 0.1476], ["N", "4e", 0.1757, 0.1922, 0.7908], ["N", "4e", 0.2437, 0.0996, 0.6353]], "relaxed_in": "r²SCAN+rVV10", "before_relaxation": {"source": "a measured one from the Crystallography Open Database", "space_group": "P2_1/c", "cell": {"a": 8.249, "b": 7.25, "c": 11.392, "beta": 126.41}, "sites": [["C", "4e", 0.1415, 0.1684, 0.186], ["C", "4e", 0.1781, 0.2266, 0.0907], ["C", "4e", 0.247, 0.0537, 0.7471], ["C", "4e", 0.3006, 0.5255, 0.0571], ["C", "4e", 0.3083, 0.6298, 0.3198], ["H", "4e", 0.0927, 0.0493, 0.185], ["H", "4e", 0.1605, 0.1583, 0.0127], ["H", "4e", 0.2032, 0.6268, 0.01], ["H", "4e", 0.2027, 0.7204, 0.2575], ["H", "4e", 0.2998, 0.0448, 0.4833], ["H", "4e", 0.3285, 0.6214, 0.4135], ["H", "4e", 0.4343, 0.6683, 0.3364], ["H", "4e", 0.4356, 0.576, 0.1286], ["N", "4e", 0.1847, 0.1945, 0.7843], ["N", "4e", 0.2461, 0.0952, 0.6305]]}}, "notes_on_the_results": {"notes": ["DFT reaches this structure both by itself and after a learned potential has taken the relaxation's first steps. No distortion of lower symmetry was looked for, except any that an order of spins or orbitals brings, so the crystal may be unstable against one.", "Its volume ends 6% smaller than in the measured structure from which it began. The calculation leaves out thermal and zero-point expansion.", "The strongest bonds, judged by their lengths, form separate C₅H₈N₂ groups, and the shortest contact between those is H–H at 2.22 Å. Between atoms other than H it is C–N at 3.42 Å.", "No moments survive from a start with parallel spins.", "The band gap is indirect, from the zone-boundary point k = (0.5, 0, 0) to the zone-boundary point k = (0, 0.5, 0.5). The least direct gap lies at a point near k = (0.12, 0.03, 0.32). Here k is in the reciprocal axes of the conventional cell."]}, "run_times": {"relaxation_and_ground_state": ["The learned potential PET-MAD, first guess at the structure, which DFT may not use (60 atoms): 22 s on 4 vCPUs (AMD EPYC).", "r²SCAN+rVV10 single point, 2 runs (60 atoms, spin-polarised): 12 s (24 k-points) and 13 s (3×3×3 k-mesh) on 16 vCPUs (AMD EPYC).", "r²SCAN+rVV10 relaxation, 3 runs (60 atoms): from 17 s (12 k-points, 12 steps) to 26 s (3×3×3 k-mesh, 15 steps) on 16 vCPUs (AMD EPYC), summing to 64 s.", "r²SCAN+rVV10 single point with band energies, 3 runs (60 atoms, 24 k-points): from 10 s (bands at 48 k-points) to 23 s (bands at 70 k-points) on 16 vCPUs (AMD EPYC), summing to 44 s.", "Together these used 37 vCPU-minutes."]}}